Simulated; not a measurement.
{"formula": "BaSrAu2In2", "space_group": "P-3m1", "property": "optical response and colour of a metal", "method": {"name": "r²SCAN", "program": "dft", "known_error": "In our tests on 21 metals, its reflectance near 633 nm missed the measured one by 4 percentage points in the median, but by 19 to 28 in copper, TiN and AuAl₂, and in an earlier test by 38 in VN."}, "notes": ["The spectrum is that of independent particles, without local fields or spin–orbit coupling. The free electrons' damping isn't calculated, but taken as 0.1 eV. The transitions between bands are smeared by 0.1 eV, and their lifetimes, which would smooth peaks and dips, are left out.", "A reflectance is a flat surface's at normal incidence, and the colour is that of its mirror reflection in daylight. They and ε are means over polarisations. The film is free-standing and has that mean ε, and the sunlight is AM1.5G. The sphere is far smaller than the wavelength, and a value for a range is a mean over photon energy. The dip is the lowest clear local minimum from 390 to 750 nm, and its place is only rough.", "r²SCAN puts the filled d bands of Au too high, so any transitions from them begin too low, in a true metal by some tenths of an eV.", "The lowest plasmon is taken as the first energy at which ε₁ rises through zero with an ε₂ under 2, or under 5 if that zero is sharp. The strongest peak of energy loss can lie far higher."], "structure": {"cell": {"a": 4.886, "c": 8.472}, "sites": [["Ba", "1a", 0, 0, 0], ["Sr", "1b", 0, 0, 0.5], ["Au", "2d", "1/3", "2/3", 0.2771], ["In", "2d", "1/3", "2/3", 0.7261]], "relaxed_in": "r²SCAN", "starting_structure": "a calculated one from the Alexandria database"}, "values": {"unscreened_plasma_energy_of_free_electrons_eV": 4.43, "least_unscreened_plasma_energy_over_polarisations_eV": 3.14, "polarisation_of_plasmon_and_onset": "across c", "lowest_plasmon_eV": 3.04, "interband_onset_eV": null, "width_of_clear_window_above_plasmon_eV": 0.0, "reflectance_percent": {"450 nm": 54, "550 nm": 61, "633 nm": 61, "650 nm": 61}, "permittivity_at_633_nm": {"ε1": -9.5, "ε2": 13}, "dip_in_reflectance": {"wavelength_nm": 400, "reflectance_percent": 17}, "interband_ε2": {"0.5 eV": 24, "0.75 eV": 31, "1 eV": 21, "1.25 eV": 22, "1.5 eV": 20, "2 eV": 12, "3 eV": 3.1, "5 eV": 5.6}, "plasmonic_quality_−ε1/ε2_at_633_nm": 0.73, "colour_CIELAB": {"L*": 82, "a*": -3, "b*": 8, "C*": 9}, "sunlight_absorbed_by_an_opaque_piece_percent": 39, "daylight_through_a_10_nm_film_percent": 44, "width_of_hyperbolic_range_eV": 0.0, "absorption_of_a_small_sphere_in_water_um2_per_um3": {"400 to 700 nm": 39, "700 to 1350 nm": 7.4}, "mean_interband_ε2_from_800_to_2500_nm": 24}, "ground_state": {"method": "r²SCAN", "program": "dft", "energy_above_hull_meV_per_atom": 56, "magnetic_order": "none"}, "notes_on_the_results": {"notes": ["The free electrons' plasma energy is 4.43 eV (4.9 across c and 3.1 along c). The plasmon is given for light polarised across c, where the crystal conducts best. With the transitions between bands, the lowest plasmon lies at 3.04 eV, where that polarisation's ε₁ rises through zero and ε₂, with the free electrons' part, is 1.7. By axis, the lowest plasmons are: 3.04 eV across c and 6.84 eV (a zero at 0.63 eV is too damped) along c.", "Up to 8 eV, the mean ε₂ of the transitions between bands has a local peak of 7.2 at 3.7 eV. For light polarised across c, the ε₂ of the transitions between bands is already over 1 at 0.3 eV, the lowest energy that is looked at, so no onset is given. It is over 1 at the plasmon, so no clear window, in which it would stay under 1, opens there.", "At 633 nm, by axis, ε is −13 + 16i across c and −2.4 + 7.0i along c. Depending on the polarisation, it reflects 69% across c and 45% along c, a contrast of 24 points.", "Between 0.5 and 5 eV, a small sphere of it in water absorbs with its most prominent peak at 2.81 eV, where its cross-section for each volume is 104 μm² per μm³ and ε is −3.2 + 2.1i for the polarisation that absorbs most. The sphere's plasmon needs ε₁ near −3.5 and a small ε₂.", "From 4.93 eV to 6.46 eV, ε₁ is negative for one polarisation and positive for another, and that is the widest of several such stretches. But to count as hyperbolic it has to be larger in size than ε₂ in both, and no such range is 0.05 eV wide. Within that stretch it comes nearest at 6.28 eV, where ε is −1.7 + 3.1i across c and 1.4 + 3.8i along c."]}, "run_times": {"this_property": ["r²SCAN single point with independent-particle optics (6 atoms, 375 k-points, 102 bands, k·p interpolation between the k-points): 59 s on 4 vCPUs (AMD EPYC)."]}}